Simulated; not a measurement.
{"formula": "YbBr2", "space_group": "Pbcn", "property": "lattice thermal conductivity", "of": {"temperature_K": 600}, "method": {"name": "the phonons' Boltzmann equation with three-phonon, four-phonon and isotope scattering, and wave-like tunnelling between branches, on forces from r²SCAN+rVV10", "program": "The DFT code, phono3py 4.13 and FourPhonon 1.3, with our own scripts for the force constants", "known_error": "In our tests near 300 K, some in PBEsol, crystals that were too anharmonic for this method or had imaginary modes came out at 0.3 to 4 times the measured value."}, "notes": ["Wavevectors q are in the reciprocal axes of the conventional cell.", "The values leave out spin–orbit coupling.", "The remaining notes are on the crystal's structure and ground state.", "A real form can lie above another if it is made at high pressure or temperature. DFT can also misrank two forms, as r²SCAN puts rutile above anatase, and hcp Co above bcc.", "r²SCAN binds trivalent Yb too weakly, by about 0.6 eV for each Yb atom beyond its usual error, and divalent YbCl₂ by 0.4, in our tests against measurement.", "r²SCAN puts ytterbium's filled 4f states too high, so the real gap may be much wider than r²SCAN's.", "With spin–orbit coupling a gap in r²SCAN+rVV10 is usually too narrow, so it needn't be nearer the real one than the gap without."], "caution": "Some of these results are doubtful; see the notes after them.", "values": {"conductivity_W_per_m_K": null}, "structure": {"cell": {"a": 6.518, "b": 8.106, "c": 7.204}, "sites": [["Yb", "4c", 0, 0.1417, 0.25], ["Br", "8d", 0.2476, 0.1112, 0.5781]], "relaxed_in": "r²SCAN+rVV10", "starting_structure": "a calculated one from the Materials Project"}, "ground_state": {"method": "r²SCAN+rVV10", "program": "dft", "energy_above_hull_meV_per_atom": 15, "magnetic_order": "none"}, "notes_on_the_results": {"notes": ["The conductivity isn't settled, since in displacements as large as thermal motion's at 600 K the cubic forces are 37.2% of the harmonic ones, and we trust force constants of the lattice at rest only up to 30%. The fitted force constants give no imaginary phonon.", "Its phonons' widths are on average 9.7% of their frequencies, where we trust this perturbation theory only up to 8%. Without four-phonon scattering, whose calculated rates are unsure once they are so high, the mean width would be 6.0%. The solution itself came to 0.45 W/(m K), as a mean over directions. That and the figures below may be far off, and count as no values. In our tests, crystals that were too anharmonic mostly came out at 0.4 to 0.9 times their measured conductivities, but CuI at 4 times. The force constants were fitted to the forces in 118 randomly displaced supercells, with Born charges found by perturbation theory with r²SCAN.", "By direction, the solution came to 0.42 W/(m K) along a, 0.46 along b and 0.48 along c.", "The heat capacity is 1.30 MJ/(m³ K). In displacements as large as classical thermal motion's, the cubic forces are 37% of the harmonic ones. The strongest bonds set that figure, which says little of a loosely held atom. Over all the modes, most of which carry little heat, the phonons' widths are on average 9.7% of their frequencies, and would be 6.0% without four-phonon scattering. Four-phonon collisions make 27% of the scattering of those that carry the heat.", "Half of the heat is carried by phonons below 22 cm⁻¹, and nine tenths below 83, in a spectrum that reaches 172. Half is carried by free paths of over 7.1 nm, in modes that hold 1.0% of the heat capacity. Half is carried by phonons that are faster than 1.2 km/s, and half by those that live longer than 5.3 ps. These medians follow whichever modes still carry the heat, so more scattering can raise them.", "By frequency, in steps of 10 cm⁻¹ from zero, the shares of the heat are 15, 29, 22, 7, 5, 4, 3, 4, 4 and 3%, with 5% above 100. By branch, counted from the lowest at each wavevector, the first 6 carry 28, 22, 18, 2, 1 and 1%, and the other 30 together 27%.", "These are the 8 modes with the largest shares of the heat on this mesh of 729 wavevectors, each with its number of equivalent wavevectors, its frequency, speed and lifetime, and their joint share: branch 3 at q = (0, 0, 1/9), ×2, 14 cm⁻¹, 2.7 km/s, 23 ps, 3.1%; branch 3 at q = (0, 1/9, 1/9), ×4, 19 cm⁻¹, 2.6 km/s, 11 ps, 2.2%; branch 3 at q = (0, 1/9, 0), ×2, 13 cm⁻¹, 2.7 km/s, 18 ps, 2.1%; branch 1 at q = (0, 1/9, 0), ×2, 6 cm⁻¹, 1.3 km/s, 77 ps, 2.1%; branch 1 at q = (0, 1/9, 1/9), ×4, 10 cm⁻¹, 1.4 km/s, 35 ps, 2.0%; branch 1 at q = (0, 0, 1/9), ×2, 7 cm⁻¹, 1.3 km/s, 59 ps, 1.9%; branch 3 at q = (1/9, 1/9, 1/9), ×8, 24 cm⁻¹, 2.4 km/s, 5.2 ps, 1.7%; branch 2 at q = (1/9, 1/9, 1/9), ×8, 13 cm⁻¹, 1.4 km/s, 15 ps, 1.7%. The modes nearest Γ also stand for the longer waves that the mesh misses, so their shares, and those of the lowest frequencies, depend on the mesh. The four-phonon rates are sampled at random, so the lifetime and share of a mode that is scattered mostly that way can be far off.", "It would be 28% higher without four-phonon scattering, the same with one isotope of each element, and the same by relaxation times. Tunnelling between modes gives 34% of it, or 0.16 W/(m K), which is left out of the shares of the heat above. Our own correction for the longest sound waves, which phono3py's mesh samples poorly, gives 8% of the conductivity. In grains of 100 nm, whose walls scatter every phonon, it is 0.41 W/(m K), or 91% as much. That includes 0.16 W/(m K) of tunnelling, which was calculated again with the walls' scattering added to the modes' widths. Of the heat in those grains, tunnelling aside, half is carried below 24 cm⁻¹ and nine tenths below 87, and the lowest three branches carry 63%. With tunnelling, the conductivity within such a grain is 0.39 W/(m K) along a, 0.41 along b and 0.43 along c. Tunnelling isn't calculated again for the mean values without four-phonon scattering and with one isotope of each element, but is held at 0.16 W/(m K).", "By the fitted force constants, the lowest optical mode at Γ is 31 cm⁻¹, with 88% of its kinetic energy on Br and 12% on Yb; and the lowest mode of the waves that double the cell, at q = (1/2, 1/2, 0), is 25 cm⁻¹, with 69% of its kinetic energy on Yb and 31% on Br. Under 40 cm⁻¹ the fit can be off by tens of cm⁻¹, and can hide a weak instability. A mode can be low because its atoms are heavy, so these shares needn't show which atom is held most loosely.", "At 600 K its phonons are strongly damped. Heat then also shifts their frequencies, which is left out, and can change the value by a third or more.", "A separate calculation of its harmonic spectrum, by frozen waves, found no imaginary mode at its own wavevectors.", "The remaining notes are on the crystal's structure and ground state.", "The crystal lies 15 meV per atom above another structure of this formula, one built by analogy with a form of YbI₂, in space group P-3m1."]}, "run_times": {"this_property": ["Drawing of randomly displaced supercells: 1 s on 4 vCPUs (Intel Xeon).", "r²SCAN+rVV10 single point, 122 runs: from 9 s (36 atoms, 6 k-points) to 70 s (60 atoms, 2×2×2 k-mesh) on 16 vCPUs (Intel Xeon), summing to 49 min.", "r²SCAN DFPT permittivity and Born charges with their ground state (12 atoms, 72 k-points, 288-point k-mesh for the field's response in a reduced basis): 4.3 min on 16 vCPUs (Intel Xeon).", "phono3py and FourPhonon, phonon Boltzmann transport with three-phonon scattering and randomly sampled four-phonon processes, after a fit of force constants to given forces (12 atoms, 729 three-phonon q-points): 2.7 min on 16 vCPUs (AMD EPYC).", "Together these used 15 vCPU-hours."]}}